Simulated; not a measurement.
{"formula": "Sr8AsN4", "space_group": "F-43m", "property": "relaxed structure and formation energy", "method": {"name": "r²SCAN+rVV10", "program": "dft"}, "notes": ["A learned potential took the relaxation's first steps, and DFT finished it. No distortion of lower symmetry was looked for, except any that an order of spins or orbitals brings, so the crystal may be unstable against one.", "A label such as Sr1 counts that element's sites, in the structure's order.", "The formation energy is relative to fcc Sr (ferromagnetic in r²SCAN+rVV10, unlike the real metal; the moments lower that metal by about 8 meV per Sr atom), grey As and N₂ molecules.", "Its gap is called direct or indirect in the zone of the magnetic cell, which is twice as large as the crystal's primitive cell and folds its bands.", "r²SCAN+rVV10 can choose the wrong magnetic order, or give one to a crystal that really has none."], "values": {"formation_energy_eV_per_atom": -0.778, "energy_above_hull_meV_per_atom": 108, "cohesive_energy_eV_per_atom": 3.69, "band_gap_eV": 0.6, "gap_is_direct": false, "least_direct_gap_eV": 0.79, "density_g_per_cm3": 3.83, "volume_Å3_per_atom": 27.72, "magnetic_order": "antiferromagnetic", "kind_of_order_is_decided_in_this_method": true, "net_moment_μB_per_formula_unit": 0.0, "dimensions_of_bonding": 3, "is_polar": false, "nearest_neighbours_Å": {"Sr–N": 2.61, "Sr–As": 2.85}, "neighbours": {"Sr1": "3 N at 2.65 Å and 1 As at 2.85 Å [SrN₃As tetrahedron, angles 101 to 117°]", "Sr2": "3 N at 2.61 Å [SrN₃, with angles of 97°]", "As": "4 Sr at 2.85 Å", "N": "6 Sr (3 at 2.61 and 3 at 2.65 Å)"}, "shortest_distances_of_other_pairs_Å": {"Sr–Sr": 3.33}, "lowest_mixture_of_other_formulas": [{"formula": "Sr2N", "space_group": "R-3m", "share_of_atoms": 0.462, "formation_energy_eV_per_atom": -0.724, "structure_is_from": "the Materials Project"}, {"formula": "Sr3AsN", "space_group": "Pnma", "share_of_atoms": 0.385, "formation_energy_eV_per_atom": -1.138, "structure_is_by_analogy": true}, {"formula": "SrN", "space_group": "C2/m", "share_of_atoms": 0.154, "formation_energy_eV_per_atom": -0.737, "structure_is_from": "the Materials Project"}], "energy_above_that_mixture_meV_per_atom": 108}, "structure": {"cell": {"a": 11.297}, "sites": [["Sr", "16e", 0.1457, 0.1457, 0.1457], ["Sr", "16e", 0.6083, 0.6083, 0.6083], ["As", "4a", 0, 0, 0], ["N", "16e", 0.378, 0.378, 0.378]], "relaxed_in": "r²SCAN+rVV10", "before_relaxation": {"source": "a calculated one from the Alexandria database", "space_group": "F-43m", "cell": {"a": 11.407}, "sites": [["Sr", "16e", 0.1453, 0.1453, 0.1453], ["Sr", "16e", 0.6081, 0.6081, 0.6081], ["As", "4a", 0, 0, 0], ["N", "16e", 0.3782, 0.3782, 0.3782]]}}, "notes_on_the_results": {"notes": ["The hull is built from a list of measured and predicted phases of these elements, in the same method. Most of those were relaxed by a learned potential and then loosely by DFT, which in a few left the potential's cell as it was. Unlike the crystal, the competing phases and elements weren't searched for opposed orders of spins that no one atom holds, which could lower some of them.", "Through its 1 As and 3 N, Sr1 shares edges with 3 Sr, and corners with 12 Sr (Sr–N/As–Sr 99 to 177°). Through its 3 N, Sr2 shares edges with 3 Sr, and corners with 9 Sr (Sr–N–Sr 99 to 177°).", "Another structure of this formula, one from Alexandria in space group C2/m, lies 56 meV per atom below the crystal. That structure has a formation energy of −0.834 eV per atom and 28.5 Å³ per atom, and is listed with 13 atoms in its primitive cell. On its own mesh of k-points, that structure's gap is zero in r²SCAN+rVV10 (a full calculation may find another magnetic order, and a gap that differs by about 1 eV).", "Each spin is spread over several atoms or lies between them. The spin density's absolute value adds up to 0.95 μB per formula unit, and the moments within atomic spheres, without their signs, to 0.10. The state that counts as parallel spins has a net moment of 0.99 μB per formula unit."], "on_the_method": {"known_error": "On compounds with a large volume per atom in our tests, it missed measured formation enthalpies by 0.06 eV per atom and volumes by 1.7% on average. Its competing phases and elements may have used any of our builds. Put on one zero, their energies agreed within 0.13 meV per atom in nine of ten, but about one magnetic run in fifty ended in another state."}}, "run_times": {"relaxation_and_ground_state": ["The learned potential PET-MAD, first guess at the structure, which DFT may not use (13 atoms): 16 s on 4 vCPUs (AMD EPYC).", "r²SCAN+rVV10 single point, 6 runs (13 atoms): from 13 s (5×5×5 k-mesh, light settings) to 29 s (5×5×5 k-mesh, spin-polarised, light settings) on 4 vCPUs (Intel Xeon), summing to 2.0 min.", "r²SCAN+rVV10 single point, 3 runs (spin-polarised): from 19 s to 27 s (both of those: 26 atoms, 64 k-points, light settings) on 16 vCPUs (Intel Xeon), summing to 67 s.", "r²SCAN+rVV10 relaxation, 2 runs (13 atoms, 5×5×5 k-mesh, 4 steps): 8 s and 24 s (spin-polarised) on 16 vCPUs (Intel Xeon).", "r²SCAN+rVV10 single point, 9 runs (spin-polarised): from 26 s (26 atoms, 32 k-points, light settings) to 7.7 min (26 atoms, 216 k-points) on 4 vCPUs (Intel Xeon), summing to 21 min.", "r²SCAN+rVV10 single point, 2 runs (26 atoms, 256 k-points, spin-polarised): 53 to 57 s each on 16 vCPUs (Intel Xeon).", "r²SCAN+rVV10 single point with band energies, 2 runs (26 atoms, 216 k-points, spin-polarised): 82 s (bands at 43 k-points) and 87 s (bands at 19 k-points) on 16 vCPUs (Intel Xeon).", "Together these used 3.2 vCPU-hours."]}}